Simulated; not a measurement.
{"formula": "C5H6N3Br", "space_group": "P-1", "property": "electric field gradients and quadrupole couplings", "method": {"name": "r²SCAN+rVV10", "program": "dft", "known_error": "In our tests on 74 crystals, 83 quadrupole couplings of various elements lay typically 10% from the measured ones, and within 25% four times in five, though small ones can be far off."}, "notes": ["The gradients are for atoms at rest. Vzz is the tensor's principal value of largest size. A coupling is the size of eQVzz/h, for the isotope's tabulated quadrupole moment Q (Stone, IAEA, INDC(NDS)-0833, 2021). A site's number counts its element's sites in the structure's order.", "Our tests had no ²H, and no ¹⁴N in a molecule. Where water or a CH₃, NH₃ or NH₄ group turns, a measured coupling is an average, and can be far smaller.", "The remaining notes are on the crystal's structure and ground state.", "In a crystal of molecules, the gap in r²SCAN+rVV10 was typically 35 to 45% narrower than by G₀W₀ in our tests."], "values": {"sites": {"C1": {"Vzz_1e21_V_per_m2": 3.48, "asymmetry": 0.62}, "C2": {"Vzz_1e21_V_per_m2": 3.39, "asymmetry": 0.5}, "C3": {"Vzz_1e21_V_per_m2": 2.13, "asymmetry": 0.16}, "C4": {"Vzz_1e21_V_per_m2": 3.79, "asymmetry": 0.54}, "C5": {"Vzz_1e21_V_per_m2": 2.92, "asymmetry": 0.05}, "H1": {"Vzz_1e21_V_per_m2": 2.87, "asymmetry": 0.25, "isotope": "2H", "quadrupole_coupling_size_MHz": 0.198, "highest_NQR_line_MHz": 0.161}, "H2": {"Vzz_1e21_V_per_m2": 2.74, "asymmetry": 0.07, "isotope": "2H", "quadrupole_coupling_size_MHz": 0.19, "highest_NQR_line_MHz": 0.146}, "H3": {"Vzz_1e21_V_per_m2": 2.65, "asymmetry": 0.06, "isotope": "2H", "quadrupole_coupling_size_MHz": 0.183, "highest_NQR_line_MHz": 0.14}, "H4": {"Vzz_1e21_V_per_m2": 2.74, "asymmetry": 0.07, "isotope": "2H", "quadrupole_coupling_size_MHz": 0.189, "highest_NQR_line_MHz": 0.145}, "H5": {"Vzz_1e21_V_per_m2": 2.7, "asymmetry": 0.08, "isotope": "2H", "quadrupole_coupling_size_MHz": 0.187, "highest_NQR_line_MHz": 0.144}, "H6": {"Vzz_1e21_V_per_m2": 2.84, "asymmetry": 0.08, "isotope": "2H", "quadrupole_coupling_size_MHz": 0.196, "highest_NQR_line_MHz": 0.151}, "N1": {"Vzz_1e21_V_per_m2": -7.51, "asymmetry": 0.18, "isotope": "14N", "quadrupole_coupling_size_MHz": 3.71, "highest_NQR_line_MHz": 2.95}, "N2": {"Vzz_1e21_V_per_m2": -8.31, "asymmetry": 0.38, "isotope": "14N", "quadrupole_coupling_size_MHz": 4.11, "highest_NQR_line_MHz": 3.48}, "N3": {"Vzz_1e21_V_per_m2": -8.3, "asymmetry": 0.08, "isotope": "14N", "quadrupole_coupling_size_MHz": 4.1, "highest_NQR_line_MHz": 3.16}, "Br": {"Vzz_1e21_V_per_m2": 75.1, "asymmetry": 0.01, "Vzz_axis": "towards a neighbouring C", "isotope": "79Br", "quadrupole_coupling_size_MHz": 560, "highest_NQR_line_MHz": 280}}}, "structure": {"cell": {"a": 3.845, "b": 9.418, "c": 9.921, "alpha": 65.48, "beta": 83.9, "gamma": 94.62}, "sites": [["C", "2i", 0.0247, 0.0115, 0.2305], ["C", "2i", 0.1277, 0.1481, 0.0993], ["C", "2i", 0.1532, 0.7132, 0.7908], ["C", "2i", 0.1762, 0.9777, 0.6505], ["C", "2i", 0.4353, 0.56, 0.6758], ["H", "2i", 0.1664, 0.4771, 0.9009], ["H", "2i", 0.2848, 0.1466, 0.0023], ["H", "2i", 0.2729, 0.0806, 0.5458], ["H", "2i", 0.3123, 0.3626, 0.3649], ["H", "2i", 0.2873, 0.5898, 0.5815], ["H", "2i", 0.5165, 0.5618, 0.287], ["N", "2i", 0.0381, 0.2857, 0.0867], ["N", "2i", 0.2403, 0.5746, 0.801], ["N", "2i", 0.2629, 0.8409, 0.6596], ["Br", "2i", 0.1516, 0.8152, 0.2484]], "relaxed_in": "r²SCAN+rVV10", "starting_structure": "a measured one from the Crystallography Open Database"}, "ground_state": {"method": "r²SCAN+rVV10", "program": "dft", "energy_above_hull_meV_per_atom": 280, "magnetic_order": "none"}, "notes_on_the_results": {"notes": ["By Löwdin's projections, Br's p orbital along the axis of Vzz holds 1.20 electrons, and the two across it 1.95 each on average. These counts move charge from anions to cations, so they compare only between sites with like neighbours, and to about 0.03 electron. In our tests such counts followed large changes of a gradient, but not always those of about 10%.", "The remaining notes are on the crystal's structure and ground state.", "Its volume ends 6% smaller than in the measured structure from which it began. The calculation leaves out thermal and zero-point expansion."]}, "run_times": {"this_property": ["r²SCAN+rVV10 single point with electric field gradients (30 atoms, 160 k-points): 13 s on 16 vCPUs (Intel Xeon).", "r²SCAN+rVV10 single point (30 atoms, 160 k-points): 16 s on 16 vCPUs (AMD EPYC).", "Together these used 7.7 vCPU-minutes."]}}